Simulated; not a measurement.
{"formula": "Rb2GaVF6", "space_group": "R-3m", "property": "relaxed structure and formation energy", "method": {"name": "r²SCAN+U (U = 1 eV on V)", "program": "dft", "known_error": "On oxides and halides with a U in our tests, it missed measured formation enthalpies by 0.03 eV per atom and volumes by 1% on average. Its competing phases and elements may have used any of our builds. Put on one zero, their energies agreed within 0.13 meV per atom in nine of ten, but about one magnetic run in fifty ended in another state."}, "notes": ["A learned potential took the relaxation's first steps, and DFT finished it. No distortion of lower symmetry was looked for, except any that an order of spins or orbitals brings, so the crystal may be unstable against one.", "The hull is built from a list of measured and predicted phases of these elements, in the same method. Most of those were relaxed by a learned potential and then loosely by DFT, which in a few left the potential's cell as it was.", "The energies of the metals with a U, and of O₂, F₂ and Cl₂, each have a shift that is fitted to measured formation enthalpies.", "In our tests on fluorides of Cr and Co, the method favoured the metal's higher valence by about 0.2 eV per metal atom, which bears on the energy above the hull.", "The formation energy is relative to bcc Rb, α-Ga, V's fitted energy and F₂'s fitted energy.", "Our list of phases has no other structure of this formula, so none was compared.", "In our tests on five chlorides and bromides, the gap in r²SCAN with a U was up to 1.5 eV too narrow. We have tested no fluoride, whose gap may be several eV too narrow.", "r²SCAN+U can choose the wrong magnetic order, or give one to a crystal that really has none.", "With a U, an order of the d orbitals can distort a crystal far more than it really does."], "caution": "Some of these results are doubtful; see the notes after them.", "structure": {"cell": {"a": 6.211, "c": 15.354}, "sites": [["Rb", "6c", 0, 0, 0.2487], ["Ga", "3a", 0, 0, 0], ["V", "3b", 0, 0, 0.5], ["F", "18h", 0.1477, 0.8523, 0.5732]], "relaxed_in": "r²SCAN+U (U = 1 eV on V)", "before_relaxation": {"source": "a calculated one from the Alexandria database", "space_group": "Fm-3m", "cell": {"a": 8.968}, "sites": [["Rb", "8c", 0.25, 0.25, 0.25], ["Ga", "4a", 0, 0, 0], ["V", "4b", 0.5, 0.5, 0.5], ["F", "24e", 0.2788, 0, 0]]}}, "values": {"formation_energy_eV_per_atom": -2.846, "energy_above_hull_meV_per_atom": 118, "band_gap_eV": 1.85, "gap_is_direct": false, "least_direct_gap_eV": 1.9, "density_g_per_cm3": 3.94, "volume_Å3_per_atom": 17.1, "magnetic_order": "ferromagnetic", "kind_of_order_is_decided_in_this_method": false, "net_moment_μB_per_formula_unit": 2.0, "dimensions_of_bonding": 3, "is_polar": false, "nearest_neighbours_Å": {"V–F": 1.95, "Ga–F": 2.46, "Rb–F": 3.11}, "neighbours": {"Rb": "12 F (3 at 3.11, 6 at 3.12 and 3 at 3.16 Å) [RbF₁₂ cuboctahedron]", "Ga": "6 F at 2.46 Å [GaF₆ octahedron]", "V": "6 F at 1.95 Å [VF₆ octahedron]", "F": "1 V at 1.95 Å, 1 Ga at 2.46 Å (V–F–Ga 180°) and 4 Rb (1 at 3.11, 2 at 3.12 and 1 at 3.16 Å)"}, "shortest_distances_of_other_pairs_Å": {"Rb–V": 3.8, "Rb–Ga": 3.81}, "lowest_mixture_of_other_formulas": [{"formula": "Rb2GaF5", "space_group": "Pnma", "share_of_atoms": 0.48, "formation_energy_eV_per_atom": -3.069, "structure_is_by_analogy": true}, {"formula": "RbVF3", "space_group": "Pm-3m", "share_of_atoms": 0.3, "formation_energy_eV_per_atom": -3.074, "structure_is_from": "the Materials Project"}, {"formula": "RbV2F6", "space_group": "Pnma", "share_of_atoms": 0.18, "formation_energy_eV_per_atom": -3.162, "structure_is_by_analogy": true}, {"formula": "Ga", "share_of_atoms": 0.04}], "energy_above_that_mixture_meV_per_atom": 118}, "notes_on_the_results": {"notes": ["Another state ties with parallel spins, which are shown by convention.", "The lowest orders that were compared lie within 1 meV per magnetic atom of each other, so in this method the crystal would order only below about 10 K, if at all, unless other pairs of spins couple more strongly.", "The crystal's structure is within 0.1 Å of space group Fm-3m.", "The crystal's relaxation began in space group Fm-3m with 10 atoms in the primitive cell, and didn't keep that symmetry.", "Through its 6 F, Ga shares corners with 6 V. Through its 6 F, V shares corners with 6 Ga. That count leaves out Rb.", "The magnetic order is undecided, since the lowest states are too close to rank with confidence.", "Occupations of the d shells' natural orbitals, out of 1 for each spin, with U = 1 eV on V: V, majority 0.99 × 2, 0.21 × 2, 0.11 and minority 0.18 × 2, 0.09, 0.07 × 2.", "The electrons with a U may settle in several states, and this is the lowest that a search found in this cell. The orbitals with a U have less symmetry than the starting structure, and the atoms were free to follow.", "The band gap is indirect, from the zone-boundary point k = (0, 0.5, 1) to the zone-boundary point k = (0, 0, 1.5). Both edges of the gap belong to the majority spin. The least direct gap within one spin lies at the zone-boundary point k = (0, 0.5, 1). Here k is in the reciprocal axes of the conventional cell."]}, "run_times": {"relaxation_and_ground_state": ["The learned potential PET-OMat, first guess at the structure, which DFT may not use (10 atoms): 10 s on 4 vCPUs (AMD EPYC).", "r²SCAN+U single point, 3 runs (10 atoms): from 10 s (50 k-points, light settings) to 17 s (4×4×4 k-mesh, spin-polarised) on 4 vCPUs (Intel Xeon), summing to 42 s.", "r²SCAN+U search for the lowest filling of the orbitals, 3 runs (10 atoms, 16 k-points, spin-polarised, light settings): 11 s to 2.3 min each on 4 vCPUs (Intel Xeon), summing to 4.2 min.", "r²SCAN+U single point, 13 runs (spin-polarised): from 6 s (10 atoms, 3×3×3 k-mesh, light settings) to 46 s (10 atoms, 4×4×4 k-mesh) on 4 vCPUs (Intel Xeon), summing to 5.1 min.", "r²SCAN+U relaxation, 3 runs (10 atoms, 4×4×4 k-mesh, spin-polarised): from 20 s (4 steps) to 2.1 min (10 steps) on 4 vCPUs (Intel Xeon), summing to 3.2 min.", "r²SCAN+U relaxation, 2 runs (spin-polarised, 2 steps): 14 s (10 atoms, 6×6×6 k-mesh) and 20 s (20 atoms, 108 k-points) on 16 vCPUs (Intel Xeon).", "r²SCAN+U single point with band energies, 2 runs (10 atoms, 6×6×6 k-mesh, spin-polarised): 5 s (bands at 60 k-points) and 15 s (bands at 40 k-points) on 16 vCPUs.", "Together these used 68 vCPU-minutes."]}}